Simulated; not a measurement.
{"formula": "LaAl3(BO3)4", "space_group": "R32", "property": "effective masses", "method": {"name": "r²SCAN without spin–orbit coupling or phonons, as the bare bands' conductivity masses, averaged over each edge's carriers at 300 K", "program": "The DFT code and BoltzTraP2 26.3.1"}, "notes": ["A carrier's mass is the harmonic mean over directions.", "The distance to the next band is the least at one k-point, among the states within 0.1 eV of the edge.", "Coordinates of k are in the reciprocal axes of the conventional cell.", "The remaining notes are on the crystal's structure and ground state.", "The gap in r²SCAN is typically 20 to 30% too narrow, by our tests."], "caution": "Some of these results are doubtful; see the notes after them.", "values": {"electron_mass_mₑ": 9.4, "electron_masses_by_direction_mₑ": {"in the ab plane": 8.1, "along c": 14}, "electron_density_of_states_mass_mₑ": 9.0, "effective_density_of_conduction_states_at_300_K_per_cm3": 6.8e+20, "conduction_bottom_at": "near k = (0, 0.01, 0.62)", "distance_to_the_next_conduction_band_eV": 0.08, "hole_mass_mₑ": 2.1, "hole_masses_by_direction_mₑ": {"in the ab plane": 1.6, "along c": 5.5}, "hole_density_of_states_mass_mₑ": 2.0, "effective_density_of_valence_states_at_300_K_per_cm3": 7e+19, "valence_top_at": "Γ", "distance_to_the_next_valence_band_eV": 0.25}, "structure": {"cell": {"a": 9.366, "c": 7.357}, "sites": [["La", "3a", 0, 0, 0], ["Al", "9d", 0.5567, 0, 0], ["B", "3b", 0, 0, 0.5], ["B", "9e", 0.4402, 0, 0.5], ["O", "9e", 0.589, 0, 0.5], ["O", "9e", 0.8514, 0, 0.5], ["O", "18f", 0.0345, 0.2225, 0.195]], "relaxed_in": "r²SCAN", "starting_structure": "a calculated one from the Alexandria database"}, "ground_state": {"method": "r²SCAN", "program": "dft", "energy_above_hull_meV_per_atom": 0, "magnetic_order": "none"}, "notes_on_the_results": {"on_the_method": {"known_error": "We have no test on bands as narrow as its electrons', whose masses depend strongly on the functional, and whose real carriers often hop as small polarons, while in our tests the holes' masses of nine semiconductors were 13% off HSE06's."}}, "run_times": {"this_property": ["r²SCAN single point with band energies, 3 runs (20 atoms, 4×4×4 k-mesh): from 8 s (bands at 1 k-point) to 18 s (bands at 44 k-points) on 4 vCPUs (AMD EPYC), summing to 40 s.", "r²SCAN single point with band energies, 3 runs (20 atoms, 4×4×4 k-mesh): from 17 s (bands at 137 k-points) to 24 s (bands at 320 k-points) on 16 vCPUs (AMD EPYC), summing to 58 s.", "BoltzTraP2, band interpolation and Boltzmann transport (20 atoms, 10 bands, 176 irreducible k-points): 7 s on 4 vCPUs (AMD EPYC).", "Together these used 19 vCPU-minutes."]}}